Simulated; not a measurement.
{"material": "amorphous Pb₅₀Ba₄₀Bi₁₀ oxide", "nominal_atomic_percent": {"Ba": 19.51, "Bi": 4.88, "O": 51.22, "Pb": 24.39}, "how_its_cells_were_made": "The learned potential PET-MAD-S 1.6 cooled 6 melts of about 100 atoms (starting temperature 3900 to 4500 K) at 86 to 98 K/ps, with its pressure corrected to DFT's, to 45% of their starting temperature, and then to 300 K in a few ps. VASP, in r²SCAN+rVV10 without spin, then relaxed each glass's atoms and volume at 0 K. Springs kept the hot anions from pairing. So fast a quench leaves more disorder than a real glass has, and the composition may really crystallise or unmix.", "cell": "Number 5 of 6. One cell's values scatter about the glass's.", "atoms_in_the_cell": {"Ba": 20, "Bi": 4, "O": 51, "Pb": 25}, "structure": {"method": "A learned potential's quench, last relaxed in r²SCAN+rVV10 by our DFT code.", "cubic_cell_side_angstrom": 13.195, "positions_angstrom": {"Ba": [[1.92, 8.35, 11.18], [4.24, 13.05, 8.56], [8.2, 2.59, 9.66], [5.6, 1.08, 12.02], [0.88, 7.6, 6.0], [12.11, 12.57, 1.16], [8.9, 5.34, 12.01], [1.37, 9.64, 1.59], [1.81, 2.01, 6.21], [0.4, 11.1, 5.1], [7.38, 0.26, 2.69], [10.22, 11.38, 4.13], [8.41, 4.78, 3.16], [5.23, 2.46, 4.24], [5.63, 4.42, 1.03], [11.73, 4.4, 6.66], [0.27, 11.25, 9.05], [6.61, 9.28, 6.79], [1.9, 5.24, 8.46], [4.6, 5.72, 5.69]], "Bi": [[0.52, 1.95, 9.68], [11.6, 2.84, 12.8], [11.56, 2.25, 3.52], [11.82, 9.72, 11.92]], "O": [[0.59, 8.1, 3.55], [10.33, 7.39, 12.93], [0.28, 3.14, 8.03], [6.84, 3.88, 7.39], [6.64, 12.49, 0.5], [12.79, 8.86, 10.27], [7.46, 7.9, 12.03], [6.4, 11.89, 7.69], [5.4, 10.38, 4.71], [10.2, 3.32, 4.58], [8.8, 10.62, 6.2], [7.8, 6.02, 1.1], [8.35, 0.18, 10.75], [4.31, 2.01, 6.69], [4.64, 12.97, 2.89], [10.59, 13.18, 12.62], [12.33, 10.6, 2.73], [12.82, 6.38, 7.9], [2.75, 2.4, 3.7], [10.27, 2.97, 11.28], [1.3, 9.9, 7.16], [0.32, 11.03, 12.52], [11.72, 11.75, 7.0], [11.13, 11.11, 10.41], [7.15, 3.32, 12.28], [8.99, 0.61, 7.2], [5.77, 4.8, 3.71], [3.17, 7.65, 8.85], [10.15, 3.65, 0.89], [2.65, 10.63, 3.8], [6.2, 8.94, 9.47], [8.01, 6.1, 9.6], [0.97, 6.11, 10.61], [3.34, 11.13, 0.22], [11.69, 9.31, 5.41], [7.35, 2.69, 2.23], [13.1, 3.15, 4.59], [1.98, 3.24, 10.46], [4.32, 2.18, 0.92], [9.59, 3.55, 7.58], [2.79, 10.77, 10.34], [1.59, 0.52, 8.61], [11.49, 0.45, 4.63], [12.56, 4.67, 12.42], [3.55, 8.12, 5.82], [6.07, 6.82, 7.45], [5.65, 11.94, 10.59], [5.65, 1.77, 9.51], [0.15, 8.07, 13.12], [2.09, 4.81, 5.71], [9.47, 12.26, 1.92]], "Pb": [[10.58, 0.08, 10.48], [5.3, 6.86, 9.5], [5.14, 11.14, 1.47], [11.72, 8.49, 3.35], [1.59, 4.34, 3.65], [12.09, 6.67, 9.92], [8.09, 5.74, 7.48], [8.42, 8.06, 0.77], [4.01, 8.86, 3.85], [11.23, 0.67, 6.98], [7.61, 11.62, 9.62], [12.07, 6.5, 0.73], [4.89, 3.34, 8.32], [10.6, 9.84, 7.3], [7.59, 12.5, 6.09], [1.58, 4.68, 12.1], [4.95, 10.02, 11.17], [2.88, 1.05, 1.91], [4.0, 12.03, 4.81], [8.77, 11.75, 13.07], [8.38, 2.61, 6.12], [3.37, 9.48, 7.67], [2.17, 12.18, 11.93], [8.34, 8.3, 10.16], [8.51, 2.15, 0.31]]}}, "density": {"method": "The volume that VASP's r²SCAN+rVV10 gave after the learned potential's quench.", "known_error": "It was 4% from the measured density (root mean square) in 45 oxide glasses and dense films.", "g_per_cm3": 6.92}, "thermal_conductivity": {"method": "Calculated by the harmonic theory of Allen and Feldman, in r²SCAN+rVV10 without spin, by our plane-wave PAW DFT code. That relaxed the cell's atoms again at its volume, to 0.003 eV/Å, and found its force constants by perturbation theory, at 500 eV and Γ. They were interpolated to 4×4×4 wavevectors, with the long-ranged forces of the Born charges. A mode's diffusivity sums its couplings to the others by the heat flux, and we gave that sum's delta function a Gaussian's standard deviation of 0.51 meV, which is four spacings of the lower half of the modes. The modes have Bose–Einstein statistics, and the structure is frozen at every temperature. Anharmonicity, the long free paths of sound waves, any electrons' heat and a film's interfaces are left out.", "known_error": "It usually reads low, and it failed its check on films. For about 55 bulk oxide glasses at room temperature, it gave a median 0.8 of the measured value, and 0.65 to 1.1 for eight in ten. About a quarter of those were measured as diffusivities, which we multiplied by our own heat capacities. For 19 oxide and nitride films the median was 0.8 too, but that range was 0.5 to 1.6, and it predicted the changes between one laboratory's films no better than assuming none. In–Zn and In–Ga–Zn oxides read 0.45 to 0.75, and no oxide of Hf or Zr could be checked. Other temperatures are nearly unchecked, and the cold values can be much lower still, as Si₃N₄'s was at 100 K.", "at_300_k_w_per_m_k": 0.325, "along_x_y_and_z_at_300_k_w_per_m_k": [0.323, 0.318, 0.333], "by_temperature_w_per_m_k": {"100 K": 0.21, "150 K": 0.258, "200 K": 0.29, "250 K": 0.311, "300 K": 0.325, "400 K": 0.341, "500 K": 0.35, "600 K": 0.354}}, "dielectric_response": {"method": "Perturbation theory in r²SCAN+rVV10 by our DFT code, on a shifted 2×2×2 mesh, with the ions' part from the harmonic modes at Γ. One soft mode can dominate that part in a cell.", "known_error": "These weren't themselves checked against measurements. In 356 oxide cells both constants were a median 2% above those of a method in VASP, whose static constant erred by about 25% against measured oxides. That one was 1.6 to 1.8 times too high for five of nine films with much La or Zr, and only 0.4 to 0.6 of the four highest measured constants, those of Nb₂O₅, SrTa₂O₆, LaLuO₃ and a bismuth borate.", "electronic_dielectric_constant": 4.51, "static_dielectric_constant": 15.6, "mean_born_charges_e": {"Ba": 2.72, "Bi": 2.91, "O": -2.43, "Pb": 2.32}}, "run_times": ["r²SCAN+rVV10 relaxation, perturbation theory with a field and Allen–Feldman sums in our DFT code (100 atoms): 2,270 s on 16 vCPUs (AMD EPYC)."]}